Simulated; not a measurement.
{"formula": "Ca3Al2P4", "space_group": "Pnnm", "property": "refractive index and optical absorption", "method": {"name": "r²SCAN by independent particles, moved to HSE06's gap, without excitons, local fields, phonons or spin–orbit coupling", "program": "dft", "known_error": "In our tests on 54 crystals with direct gaps over 1.2 eV, it missed the refractive index measured below the gap by 3% on average, while Abbe numbers were about a quarter too high, and absorption near the edge was often only half the measured."}, "notes": ["The onsets share the error of HSE06's gap. In our tests on 150 semiconductors to which it gave 1 to 4 eV, HSE06 missed the measured gap by 0.3 eV on average, and was up to about 1 eV too narrow in ionic ones.", "The remaining notes are on the crystal's structure and ground state.", "The gap in r²SCAN is typically 20 to 30% too narrow, by our tests."], "caution": "Some of these results are doubtful; see the notes after them.", "values": {"refractive_index_at_long_wavelengths": 2.75, "electronic_permittivity": 7.56, "refractive_index_at_589_nm": 3.08, "refractive_index_at_589_nm_by_polarisation": {"along a": 3.02, "along b": 3.06, "along c": 3.16}, "birefringence_at_long_wavelengths": 0.061, "birefringence_at_589_nm": 0.144, "abbe_number": null, "onset_of_direct_absorption_at_1_per_μm_eV": 2.15, "onset_above_band_gap_eV": 0.5, "onset_of_direct_absorption_at_10_per_μm_eV": 3.34, "direct_absorption_at_589_nm_per_μm": 0.63, "efficiency_of_an_ideal_solar_cell_0.5_μm_thick_by_direct_absorption_percent": 13.1}, "structure": {"cell": {"a": 6.6, "b": 15.237, "c": 3.987}, "sites": [["Ca", "2a", 0, 0, 0], ["Ca", "4g", 0.2902, 0.2002, 0], ["Al", "4g", 0.1226, 0.4182, 0], ["P", "4g", 0.234, 0.5667, 0], ["P", "4g", 0.2621, 0.8392, 0]], "relaxed_in": "r²SCAN", "starting_structure": "a calculated one from the Open Quantum Materials Database"}, "ground_state": {"method": "r²SCAN", "program": "dft", "energy_above_hull_meV_per_atom": 0, "magnetic_order": "none"}, "notes_on_the_results": {"notes": ["Every transition is moved up by 0.38 eV, which makes the least direct gap 1.65 eV, as in HSE06. That is also its band gap.", "The transition across r²SCAN's least direct gap, at Γ, is forbidden or nearly so: its Kane energy 2|p|²/m is under 0.01 eV. The first transition at that point whose mean Kane energy is 1 eV or more lies 1.57 eV higher.", "Direct absorption that is under 1 per μm, but can still matter in a thick piece, begins at the least direct gap of 1.65 eV.", "Some polarisation reaches 1 per μm at 2.09 eV, and at 2.52 eV all of them do, a spread of 0.43 eV. By axis, it is first reached at 2.18 eV along a, 2.52 eV along b and 2.09 eV along c.", "Up to 9 eV, the mean ε₂, smoothed, has a peak of 14 at 4.7 eV.", "Light of 589 nm lies above the direct gap, so the index there is the real part of a complex one, which we haven't tested and which can change fast with the wavelength. The mean index rises by 0.2654 from 656 to 486 nm, for an Abbe number of 7.8, which doesn't count, since the crystal absorbs at or near those wavelengths.", "Sunlight (AM1.5G) offers 24.2 mA/cm² above the band gap of 1.65 eV, of which a film 500 nm thick on a mirror, with no reflection at its front, absorbs 10.8. With only the radiative loss of a perfect absorber with that gap, a film's efficiency would be 13.1%."]}, "run_times": {"this_property": ["HSE06 single point with band energies (18 atoms, 40 k-points, bands at 3 k-points): 24 s on 32 vCPUs (AMD EPYC).", "r²SCAN single point with independent-particle optics, 2 runs (18 atoms, 48 k-points): 23 s (1 k-point for the optics, 57 empty bands) and 9.2 min (105 empty bands) on 4 vCPUs (AMD EPYC).", "Together these used 51 vCPU-minutes."]}}